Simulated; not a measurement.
{"formula": "Mg14MnFeO16", "space_group": "Pmmm", "property": "magnetic ordering temperature, exchange couplings and magnons", "method": {"name": "r²SCAN linear response, with a classical Monte Carlo", "program": "The DFT code and UppASD 6.0.2"}, "notes": ["The spins are turned slightly, with all the electrons free to relax, and the energy is mapped on E = −Σ J e·e over pairs of unit vectors, so a positive J favours parallel spins.", "The magnons are from linear spin-wave theory without anisotropy.", "The response leaves out the U with which the crystal was relaxed.", "The Curie–Weiss temperature is much rougher than an ordering temperature, and can have the wrong sign where couplings compete.", "A coupling's neighbours are the number of such pairs that an atom of its first site has, on average.", "The remaining notes are on the crystal's structure and ground state.", "In our tests on oxides, the gap in r²SCAN with a U missed measured ones by 0.5 eV on average, and was about as often too wide as too narrow.", "r²SCAN+U can choose the wrong magnetic order, or give one to a crystal that really has none."], "caution": "Some of these results are doubtful; see the notes after them.", "values": {"neel_temperature_K": 132, "mean_field_temperature_K": 319, "curie_weiss_temperature_K": -309, "model_keeps_the_order": true, "magnon_bandwidth_meV": 44, "fastest_magnon_speed_km_per_s": 18, "slowest_magnon_speed_km_per_s": 0.77, "mean_spins_with_what_they_induce_μB": {"Mn": 4.93, "Fe": 3.92}, "chief_couplings": [{"pair": "Mn–Fe", "distance_Å": 4.22, "neighbours": 2, "spins": "opposed", "J_meV": -22.8}, {"pair": "Mn–Mn", "distance_Å": 4.24, "neighbours": 2, "spins": "opposed", "J_meV": -17.0}, {"pair": "Fe–Fe", "distance_Å": 4.24, "neighbours": 2, "spins": "opposed", "J_meV": -19.2}, {"pair": "Fe–Fe", "distance_Å": 8.49, "neighbours": 2, "spins": "parallel", "J_meV": 0.36}, {"pair": "Fe–Fe", "distance_Å": 8.49, "neighbours": 2, "spins": "parallel", "J_meV": 0.0}]}, "structure": {"cell": {"a": 4.243, "b": 8.442, "c": 8.485}, "sites": [["Mg", "1a", 0, 0, 0], ["Mg", "1e", 0, 0.5, 0], ["Mg", "2o", 0.5, 0.2507, 0], ["Mg", "2p", 0.5, 0.2521, 0.5], ["Mg", "2s", 0.5, 0, 0.2476], ["Mg", "2t", 0.5, 0.5, 0.2501], ["Mg", "4u", 0, 0.2513, 0.2473], ["Mn", "1c", 0, 0, 0.5], ["Fe", "1g", 0, 0.5, 0.5], ["O", "1b", 0.5, 0, 0], ["O", "1d", 0.5, 0, 0.5], ["O", "1f", 0.5, 0.5, 0], ["O", "1h", 0.5, 0.5, 0.5], ["O", "2m", 0, 0.2497, 0], ["O", "2n", 0, 0.2558, 0.5], ["O", "2q", 0, 0, 0.2427], ["O", "2r", 0, 0.5, 0.2415], ["O", "4v", 0.5, 0.2496, 0.251]], "relaxed_in": "r²SCAN+U (U = 1.7 eV on Mn and 2.5 eV on Fe)", "starting_structure": "a calculated one from the Materials Project"}, "ground_state": {"method": "r²SCAN+U", "program": "dft", "energy_above_hull_meV_per_atom": 13, "magnetic_order": "antiferromagnetic"}, "notes_on_the_results": {"notes": ["In this calculation it is an insulator.", "All of one atom's couplings add up to: Mn +79.7, Fe +84.8 meV. In such a sum each counts as positive where it favours this order. The model fades them out between 7 and 14 Å, and each sum is of the faded ones, though the chief couplings are given whole. In the model, parallel spins lie 82 meV per spin above this order, with the structure held.", "In the model this order is stable against every small turn, so no spiral, canting or other order lies lower.", "In one direction its order has next to no stiffness, since its layers or chains are hardly coupled or since couplings cancel, and a lone layer or chain of such spins never quite orders. So the Monte Carlo's figure is only an estimate: the temperature at which the order spreads across the finite sample that was simulated, or across one of its layers. Whether and where the real crystal orders would depend on its anisotropy and on quantum fluctuations, which are left out.", "The response is on a k-mesh of 36 points, with a smearing of 0.05 eV.", "With the same couplings, quantum spins that all had one S would have mean-field and Curie–Weiss temperatures (S + 1)/S times as large as these classical ones. But the model's moments differ in size, and if the real spins do too, no such factor holds.", "For Cr, Mn, Fe and Ni, r²SCAN's couplings are usually too strong (judging by Alaei et al., arXiv:2504.15764). Classical spins order too low, which partly hides that in the temperature.", "The remaining notes are on the crystal's structure and ground state.", "The lowest calculated mixture of competing phases rests on the fitted energy of Fe, with which that metal's compounds are usually off by 0.1 eV for each of its atoms, and seldom by over 0.3. Alloys and other metal-rich compounds of Fe are left out in r²SCAN+U, and one of them might lower the mixture."]}, "run_times": {"this_property": ["r²SCAN single point (64 atoms, 36 k-points, spin-polarised, light settings): 46 s on 16 vCPUs (AMD EPYC).", "r²SCAN single point with exchange couplings (64 atoms, 36 k-points, spin-polarised): 3.2 min on 16 vCPUs (Intel Xeon).", "UppASD, classical Heisenberg Monte Carlo temperature scan with the model's ground state and spin waves (4 spins and 156 couplings per cell, supercells of some thousands of spins): 4.4 min on 2 vCPUs (AMD EPYC).", "Together these used 73 vCPU-minutes."]}}